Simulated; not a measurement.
{"formula": "LaAgMo2O8", "space_group": "I-4", "property": "dielectric response", "method": {"name": "r²SCAN perturbation theory, at 0 K", "program": "dft", "known_error": "In our tests against measurements, in r²SCAN, electronic permittivities under 5, in transition metals' compounds, were typically 10% off (4 crystals), and static ones under 20 were 4% off (85, mostly measured at room temperature)."}, "notes": ["The indices and the reflectance, at normal incidence, hold well below the gap and above the vibrations, and the polarisability is by Clausius and Mossotti's relation. A single permittivity is a mean over directions, and the single index and the reflectance follow from the mean electronic permittivity. The principal indices are listed lowest first, and the birefringence is their spread.", "Tensors have x along a and y in the plane of a and b, and a Born tensor is that of the atom at its site's listed position, with a row for each direction of the field. An element's sites are numbered in the structure's order.", "The listed frequencies are harmonic, at Γ and transverse, with each degenerate set given once. Stability away from Γ wasn't calculated.", "The static permittivity is for a cell that keeps its shape, so it leaves out any part from a piezoelectric strain.", "The remaining notes are on the crystal's structure and ground state.", "r²SCAN puts Cu's and Ag's filled d levels too high, so such a compound's gap is typically 0.8 to 1.5 eV too narrow, and can close."], "structure": {"cell": {"a": 5.372, "c": 11.588}, "sites": [["Ag", "2a", 0, 0, 0], ["La", "2c", 0, 0.5, 0.25], ["Mo", "2b", 0, 0, 0.5], ["Mo", "2d", 0, 0.5, 0.75], ["O", "8g", 0.1407, 0.2336, 0.4133], ["O", "8g", 0.1482, 0.7372, 0.832]], "relaxed_in": "r²SCAN", "starting_structure": "a calculated one from the Alexandria database"}, "values": {"static_permittivity": 13.0, "electronic_permittivity": 4.45, "ionic_permittivity": 8.56, "refractive_index": 2.11, "principal_refractive_indices": [2.087, 2.12, 2.12], "birefringence": 0.033, "reflectance_below_the_gap": 0.127, "electronic_polarisability_Å3_per_formula_unit": 21.3, "static_permittivity_tensor": [[13.9, 0, 0], [0, 13.9, 0], [0, 0, 11.2]], "electronic_permittivity_tensor": [[4.49, 0, 0], [0, 4.49, 0], [0, 0, 4.36]], "born_charges_e": [{"site": "Ag", "mean": 1.43, "tensor": [[1.47, 0.07, 0], [-0.07, 1.47, 0], [0, 0, 1.36]]}, {"site": "La", "mean": 4.97, "tensor": [[5.07, 0.29, 0], [-0.29, 5.07, 0], [0, 0, 4.78]]}, {"site": "Mo1", "mean": 4.83, "tensor": [[4.54, -0.31, 0], [0.31, 4.54, 0], [0, 0, 5.41]]}, {"site": "Mo2", "mean": 4.77, "tensor": [[5.03, -0.21, 0], [0.21, 5.03, 0], [0, 0, 4.25]]}, {"site": "O1", "mean": -2.03, "tensor": [[-1.4, -0.65, 0.64], [-0.63, -2.36, 1.3], [0.5, 1.36, -2.32]]}, {"site": "O2", "mean": -1.97, "tensor": [[-1.85, -1.09, -0.57], [-1.19, -2.44, -0.67], [-0.52, -0.72, -1.63]]}], "infrared_active_frequencies_cm-1": [76, 83, 108, 120, 131, 156, 156, 240, 242, 301, 313, 374, 382, 399, 758, 769, 778, 816], "permittivity_that_each_adds": [0.4, 0.01, 0.35, 0.04, 3.73, 0.46, 0.86, 0.48, 0.27, 0.42, 0.01, 0.01, 0.03, 0.08, 0.46, 0.31, 0.63, 0.0], "other_optical_frequencies_cm-1": [188, 240, 312, 410, 876, 893], "highest_polar_longitudinal_frequency_cm-1": 896}, "ground_state": {"method": "r²SCAN", "program": "dft", "energy_above_hull_meV_per_atom": 0, "magnetic_order": "none"}, "notes_on_the_results": {"notes": ["Of the 8.56 that the ions add to the mean permittivity, 3.73 comes from the vibration at 131 cm⁻¹ (kinetic energy 44% O, 43% La and 12% Mo) and 0.86 from that at 156 cm⁻¹ (55% La, 28% Mo and 16% O). The lowest vibration that adds 0.1 or more is at 76 cm⁻¹ (77% Ag and 12% La), and adds 0.40. The polar vibrations' mean frequency, weighted by what each adds and taken over inverse squares, is 147 cm⁻¹.", "The lowest optical vibration's kinetic energy is 77% Ag and 12% La, and the highest one's 100% O."]}, "run_times": {"this_property": ["r²SCAN DFPT Γ-point phonons, permittivity and Born charges with their ground state (12 atoms, 5×5×5 k-mesh, further k-points of its own for the field's response): 27 s on 16 vCPUs (AMD EPYC)."]}}